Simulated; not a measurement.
{"formula": "SrZnSbBr", "space_group": "R-3m", "property": "effective masses", "method": {"name": "r²SCAN+rVV10 without spin–orbit coupling or phonons, as the bare bands' conductivity masses, averaged over each edge's carriers at 300 K", "program": "The DFT code and BoltzTraP2 26.3.1", "known_error": "In our tests against HSE06 with spin–orbit coupling, r²SCAN's mean masses were 8% off for the electrons of 12 semiconductors and 13% off for the holes of nine, which were mostly too light."}, "notes": ["A carrier's mass is the harmonic mean over directions.", "The distance to the next band is the least at one k-point, among the states within 0.1 eV of the edge.", "Spin–orbit coupling on its heavy atoms can change the masses markedly.", "Spin–orbit coupling splits a degenerate valence top, and can make the holes' density-of-states mass lighter.", "Values are capped at 50 mₑ. A heavier mass is only rough, and the interpolation's noise can make it far too light.", "Coordinates of k are in the reciprocal axes of the conventional cell.", "The remaining notes are on the crystal's structure and ground state.", "The ground state's two gaps alone don't show whether spin–orbit coupling has inverted the bands.", "With spin–orbit coupling a gap in r²SCAN+rVV10 is usually too narrow, unless the bands are inverted, so it needn't be nearer the real one than the gap without."], "caution": "The crystal's structure or ground state is in some doubt; see the notes after the results.", "structure": {"cell": {"a": 4.502, "c": 41.203}, "sites": [["Sr", "6c", 0, 0, 0.0936], ["Zn", "6c", 0, 0, 0.3086], ["Sb", "6c", 0, 0, 0.3761], ["Br", "6c", 0, 0, 0.2018]], "relaxed_in": "r²SCAN+rVV10", "starting_structure": "a calculated one from the Alexandria database"}, "values": {"electron_mass_mₑ": 0.1, "electron_masses_by_direction_mₑ": {"in the ab plane": 0.067, "along c": "over 50"}, "electron_density_of_states_mass_mₑ": 0.34, "effective_density_of_conduction_states_at_300_K_per_cm3": 5e+18, "conduction_bottom_at": "zone-boundary point k = (0, 0, 1.5)", "distance_to_the_next_conduction_band_eV": 1.67, "hole_mass_mₑ": 0.6, "hole_masses_by_direction_mₑ": {"in the ab plane": 0.4, "along c": "over 50"}, "hole_density_of_states_mass_mₑ": 1.6, "effective_density_of_valence_states_at_300_K_per_cm3": 5.2e+19, "valence_top_at": "Γ", "distance_to_the_next_valence_band_eV": 0.0}, "ground_state": {"method": "r²SCAN+rVV10", "program": "dft", "energy_above_hull_meV_per_atom": 28, "magnetic_order": "none"}, "notes_on_the_results": {"notes": ["The conduction band comes within 0.02 eV of its bottom at Γ too.", "Electrons, whose edge lies at the zone-boundary point k = (0, 0, 1.5): 0.067 mₑ in the ab plane and over 50000 along c, with a harmonic mean of 0.10. Their band comes within 0.02 eV of that edge at Γ, where the gap counts as direct. Their density-of-states mass, with all bands and valleys, is 0.34 mₑ. At the edge's own wavevector, the next band lies 1.81 eV higher. Among the states within 0.1 eV of the edge, that vertical distance falls to about 1.67 eV.", "Holes, whose edge lies at Γ: 0.40 mₑ in the ab plane and 100 along c, with a harmonic mean of 0.60. Their density-of-states mass, with all bands and valleys, is 1.63 mₑ. Two bands meet at the edge, to within 5 meV.", "The remaining notes are on the crystal's structure and ground state.", "In r²SCAN+rVV10, a gap as narrow as this crystal's is often half the real one, or less."]}, "run_times": {"this_property": ["r²SCAN+rVV10 single point with band energies, 2 runs (8 atoms, 98 k-points): 9 s (bands at 2 k-points) and 14 s (bands at 30 k-points) on 4 vCPUs (Intel Xeon).", "r²SCAN+rVV10 single point with band energies, 5 runs (8 atoms, 98 k-points): from 8 s (bands at 115 k-points) to 14 s (bands at 320 k-points) on 16 vCPUs (Intel Xeon), summing to 53 s.", "BoltzTraP2, band interpolation and Boltzmann transport (8 atoms, 3 bands, 382 irreducible k-points): 9 s on 4 vCPUs (AMD EPYC).", "Together these used 16 vCPU-minutes."]}}